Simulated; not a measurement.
{"formula": "CuGa3As2Se2", "space_group": "P-4m2", "property": "elastic stiffness", "method": {"name": "r²SCAN, from the stresses under strains of about 1% with the atoms relaxed, at 0 K", "program": "dft", "known_error": "In our tests of r²SCAN on semiconductors and insulators without moments, the bulk modulus was typically 6% from the measured one (167 crystals), and the shear modulus 4%, mostly too high (57)."}, "notes": ["The constants are the independent ones, in Voigt's notation, with x along a and y in the plane of a and b.", "The first three moduli are a polycrystal's, as Hill's means of Reuss's and Voigt's bounds, and they give the sound speeds and the Debye temperature. The hydrostatic bulk modulus is a single crystal's, in the limit of zero pressure. The minimum conductivity is Cahill's estimate of what vibrations alone would carry in the same solid fully disordered, at high temperature, and isn't the crystal's.", "An elastically stable crystal can still have unstable vibrations.", "The remaining notes are on the crystal's structure and ground state.", "r²SCAN puts Cu's and Ag's filled d levels too high, so such a compound's gap is typically 0.6 to 1.1 eV too narrow, and can close."], "values": {"bulk_modulus_GPa": 70.6, "shear_modulus_GPa": 38.6, "young_modulus_GPa": 97.9, "poisson_ratio": 0.27, "elastically_stable": true, "elastic_constants_GPa": {"C11": 132, "C12": 27.4, "C13": 53.3, "C33": 104, "C44": 49.4, "C66": 26.1}, "density_g_per_cm3": 5.4, "hydrostatic_bulk_modulus_GPa": 70.6, "bulk_modulus_bounds_GPa": [70.6, 70.6], "shear_modulus_bounds_GPa": [36.6, 40.6], "universal_anisotropy_index": 0.54, "bulk_over_shear_modulus": 1.83, "young_moduli_along_x_y_z_GPa": [105, 105, 68.4], "linear_compressibilities_along_x_y_z_per_TPa": [4.66, 4.66, 4.83], "longitudinal_sound_speed_km_per_s": 4.75, "transverse_sound_speed_km_per_s": 2.67, "mean_sound_speed_km_per_s": 2.97, "debye_temperature_K": 315, "minimum_lattice_thermal_conductivity_W_per_m_K": 0.71}, "structure": {"cell": {"a": 3.976, "c": 11.281}, "sites": [["Cu", "1a", 0, 0, 0], ["Ga", "1d", 0, 0, 0.5], ["Ga", "2f", 0.5, 0.5, 0.2484], ["As", "2g", 0, 0.5, 0.3737], ["Se", "2g", 0, 0.5, 0.8801]], "relaxed_in": "r²SCAN", "starting_structure": "a calculated one, made by putting other elements into a structure from the Materials Project or the Crystallography Open Database and relaxing it with the learned potential PET-OMat"}, "ground_state": {"method": "r²SCAN", "program": "dft", "energy_above_hull_meV_per_atom": 9, "magnetic_order": "none"}, "run_times": {"this_property": ["r²SCAN relaxation in a fixed cell for the elastic constants, 4 runs (8 atoms, 1,734 k-points): from 69 s (3 steps) to 3.1 min (5 steps) on 16 vCPUs (AMD EPYC), summing to 8.6 min."]}}